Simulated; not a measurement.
{"film": "Co", "face": "Co(0001)", "precursor": "Co(CH2CHCH2)(CO)3", "co_reactants": ["CH3OH"], "about": "A calculated cycle of thermal atomic layer deposition (ALD), in growth on one face of the film itself, so it says nothing of nucleation on another material. Its values are calculated, and use a measurement only where they say so. The precursor and the process may never have been tried, and volatility wasn't calculated. * marks an adsorbed species, (g) a gas and (s) a solid. Formulas show which atoms are joined, and no multiple bonds.", "caveat": "In rev-vdW-DF2's tests of this slab with Cl, CO and an adatom, a finer k-mesh than the energies' moved an energy of adsorption by up to 0.02 eV (1.2%), a wider cell (where the site was the same) by 0.01 eV (0.7%), and more held layers by 0.02 eV (0.9%), where the percentages are of those energies' mean size. r²SCAN+rVV10 makes the clean slab a stronger magnet than rev-vdW-DF2 does (1.80 μB an atom against 1.67), and can stand apart on it: counted from CH₄ and H₂, it puts a C atom 0.67 eV higher, against at most 0.13 on the pure metals without spin.", "series": ["Thermal ALD on Co(0001) with CH3OH, in which the metal's precursor changes", "Thermal ALD on Co(0001) from Co(CH2CHCH2)(CO)3, in which the co-reactant changes", "Thermal ALD from Co(CH2CHCH2)(CO)3 and CH3OH, in which the film or its face changes"], "conditions": "Co(CH2CHCH2)(CO)3 at 10 Pa for 2 s, then CH3OH at 100 Pa for 10 s, each followed by 5 s in vacuum.", "method": {"slab": "The slab was cut from the crystal at rev-vdW-DF2's lattice (a = 2.478, c = 4.003 Å), and is 6.0 Å thick, with its lowest 50% of atoms held. It's a magnet in rev-vdW-DF2, with up to 1.7 μB on an atom, and the learned potentials that proposed its structures take no spin.", "dft": "Plane-wave PAW DFT in our DFT code. Each adsorbed fragment and each step was calculated alone on a slab about 11 to 14 Å wide. Learned potentials proposed poses and paths, and rev-vdW-DF2 gave the structures and the adsorbates' harmonic vibrations. r²SCAN+rVV10, optB88-vdW and RPBE are single points on those. optB88-vdW is close kin to rev-vdW-DF2, so their agreement shows little. RPBE has no dispersion, and can leave a molecule unbound on those structures, which acts as a false barrier to its landing, so its kinetics means little for bulky precursors.", "network": "The steps were listed by rule: the loss of each ligand, the scissions of small fragments, chosen transfers of H and of ligands, and the ways to volatile products. A step outside that list may be faster. A metal complex or silane that any of our cycles doses is taken only in the pose in which it lands, even where a step makes it on the face. Some have a form that is lower by 0.2 to about 2 eV, so such a step can be far too slow. A larger ligand breaks down only by the one or two routes that a rough search with the learned potential PET-MAD found easiest, and takes H in one order. That choice matters: for one Ru precursor, adding other cycles' carbon fragments cut the growth 7 to 600 times, and the precursor's own deposition thousands of times.", "rates": "Harmonic transition-state theory, on the adsorbates' own modes less a saddle's lowest, with those under 50 cm⁻¹ raised to that, and ideal gases with their full entropy. There's no tunnelling, and equivalent paths count once. Diffusion and a molecule's landing in its adsorbed state are assumed to have no barrier. An atom joins or leaves a solid, with no barrier, as a bare adatom. On a flat face a lone one usually lies well above the solid, so the last ligand may leave more easily at a real step or island. A metal atom can also do so with one of the face's O, as at a kink, and in a further run with one halogen. Either can give etching, which may or may not be real. Where DFT's layers of a compound film's own elements, or of Al or Zn, gather into islands, atoms also pass straight between those and the solids, which can speed etching as well as growth, though a step's values are a lone adatom's. Other atoms first have to leave theirs.", "simulation": "Our own mean-field rate equations, with 15 sites a nm² and nothing fitted to measurements, ran from the clean face for up to 100 cycles. Residues can go on building up for thousands, so even a growth that isn't marked as still changing may later fall, or stop. By-products never return, one with a metal, Si or B but no C or H leaves no faster than its vapour pressure in that functional allows (where it isn't also a reactant, and the calculated solids and 100 Pa of O2 can make it up; RPBE's is often many powers of ten above the others', and can give false etching), and the face keeps its structure. In a cycle, residues stay on top and block the face, and a solid that their chemical potentials favour is only noted. The precursor was also run by itself, on the steps that all its cycles on this face share, and once more with its metal's carbides, nitrides, oxides and phosphides free to grow and one atomic layer of the film within reach. Any carbon of its own can also become graphite, with no barrier, in a third such run, and in no other. In those three its own O, and its N except on a nitride, are crowded as its other fragments are. No other solid has a surface of its own, so the model can miss the growth of an oxide that ends a real window. The cycles ended sooner only where they repeated exactly, or were very slow to integrate. Any others are marked as still changing if their deposit varied by over 5% plus 0.005 atoms a nm² in the last 30, unless they swing. A swing's mean can depend on the time steps. Bare foreign adatoms that are under 1e-20 a site name no solid, unless the face also holds islands of them, or bare carbon chains.", "crowding": "A fragment's binding weakens as in DFT's layers of it, or of one with the same two or more atoms other than H, and steeply beyond the densest, which a small cell can make too sharp for a large ligand. Any other, and NH3, is raised by the layer's spreading pressure times its van der Waals footprint, and if it's volatile by at most its binding. Any attraction in DFT's layers is left out, unless single atoms gather into islands. A gas with a calculated vapour pressure counts as volatile above 1e-4 Pa, a sharp switch that can itself start or stop the growth. Only this cycle's own layers lend their curves, so another cycle on this face may crowd the same fragment differently. A molecule that may lie on top of the layer takes almost no room, so one that evaporates slowly can pile up past a layer. A metal complex's saddle is raised as its reactants are, and any other by the mean of its two sides. There are no hydrogen bonds between unlike species, so NH3 and H2O are hindered too much. In 5678 of our rev-vdW-DF2 calculations of a fragment or a saddle in a layer of another, made after this rule was chosen, the mean rise was 0.52 eV, and 0.80 eV by this rule, whose mean error was 0.50 eV (77% of the rises' mean size). 40% of those layers were of O, CO, Cl or F, and 75% on pure metals. A full layer can jam, since a step's products need their whole size in it, which can give a false lack of growth. Growth can be very sensitive to those sizes: making one residue 7% smaller cut one cycle's a hundredfold, and giving fragments that differ only in H their own sizes, in place of one, moved some onsets by over 200 K, in several functionals alike. The model also assumes that H crowds only H, that bare metal atoms crowd only each other, that a co-reactant's own O, N, halogen, Si, B, Al or Zn species crowd only each other (but for O beside a halide or oxide precursor), and that all the rest crowd each other. In DFT's layers those groups do crowd each other. The assumption stands in for a real layer's defects and for reactions on top of it, so the groups' amounts can add up to more than a real face holds. One further run has a single group. Where a layer was calculated in two cells, and its lone fragment binds more strongly in the wider one than in the narrower, that gain is left out, as is any smaller repulsion."}, "checks_against_measurements": ["This model missed our pass mark against published processes (70% of each outcome right, and temperatures within 50 K, better than guessing their median and 75% in order). So did an earlier version, whose cases guided its changes. It ran at its own doses, on flat faces, and is fitted to no case, but wasn't built blind to any. Growth counted, self-limited or not, at any temperature that the paper tried, unless one foreign solid stayed favoured. The figures are rev-vdW-DF2's. Its new cases are too few for a pass. Of 6 processes that grew the metal, it grew it in 3, but all of those are just old cases with one more dose. In 6 that grew an oxide or a nitride, it grew no metal, but nothing else either. For 7 precursors, its temperatures of decomposition were a mean 219 K from the published ones (42% of the absolute temperature; +162 K with its sign), or 120 K (23%; +40 K) if their carbon can become graphite, against 85 K for guessing their median. Many of the published ones are only upper bounds, and one is disputed. On the old cases, which are no test of the changes, it grew the metal in 19 of the 24 that did (RPBE in 4, and rev-vdW-DF2 in 2 if every adsorbate crowds every other), and wrongly in 3 of the 11 that didn't. It was off by 78 K (16%; +58 K) in 18 lowest reported temperatures of growth, against 47 K for guessing, and by 267 K (50%; +255 K) in 8 of decomposition, or 126 K (24%; +37 K) with graphite, against 86 K. Temperatures outside 50 to 650 °C count as those ends, and without graphite 9 of the 15 precursors didn't decompose below 650 °C. Most of the processes that grew the metal burn the ligands of Ru, Rh or Ir, and none confirms the model's growth from a chloride, or of a silicide or an aluminide.", "The model also missed our pass mark on published processes for Co, Cu, Ni, Pt, W and four nitrides, with no silicide or aluminide among them. They were listed beforehand, but the model was then changed after runs on closely related cycles, and a few weren't calculated. In rev-vdW-DF2 it grew the metal in 13 of 15 that did (7 if every adsorbate crowds every other, and 4 in RPBE), though two of those were only a Cu precursor's own decomposition. The count stayed at 13 until more of nitrogen's steps were added, which made it 14, but that came after these results had been seen, so the gain is no test. It grew the metal in just 2 of 12 more that had been set aside as poorer tests. It grew a conducting nitride in 2 of 10 that did, and only from 450 °C. Of 28 that gave an oxide, another nitride or nothing, it wrongly grew the conductor in 11 (4 with that crowding), and nothing in 14. With O₂ or O₃ as the only co-reactant, all 12 processes of Co, Cu, Ni and W really gave oxides, but it gave the metal in 7. It was off by a mean 122 K (23% of the absolute temperature; +89 K with its sign) in 11 lowest reported temperatures of growth, most of all on the nitrides, against 79 K for guessing their median. In 11 temperatures of decomposition, many only bounds and none on Cu or Ni, it was off by 264 K (51%; +264 K), or 135 K (26%; +84 K) with graphite, against 66 K. Those figures count as 650 °C the 2 that didn't grow below that, and the 7 that didn't decompose (1 with graphite).", "Against the tabulated enthalpies of 26 whole reactions of 12 precursors (halides, carbonyls and RuO₄), for each molecule of precursor, the mean absolute error was 1.57 eV (47% of the mean size) in rev-vdW-DF2, 1.59 (47%) in r²SCAN+rVV10, 1.94 (57%) in optB88-vdW and 1.76 (52%) in RPBE. Every one was too far uphill in every method, so the methods' spread doesn't show this error. VASP repeated three of them in all but RPBE, and was a further 0.05 to 0.36 eV uphill (2% to 13% of the error). In rev-vdW-DF2, 93 differences between them of over 0.3 eV (5.1 on average) were 15% off, and 95% had the right sign. So rev-vdW-DF2 missed our pass mark (0.5 eV and 15%). For 3 that burn two precursors' ligands, the mean absolute error was 5.53 eV (8.9% of the mean size) in rev-vdW-DF2, 4.46 (7.1%) in r²SCAN+rVV10, 5.67 (9.1%) in optB88-vdW and 4.88 (7.8%) in RPBE. So rev-vdW-DF2 missed our pass mark (the same).", "Against 15 barriers of small molecules on Ru, Rh, Ir and NiAl, derived from measurements (three are those of functionals that match molecular beams, one of them RPBE), the mean absolute error was 0.41 eV (46% of the mean size) in rev-vdW-DF2, 0.50 (55%) in r²SCAN+rVV10, 0.35 (39%) in optB88-vdW and 0.16 (18%) in RPBE. On average rev-vdW-DF2 put the 7 from the gas 0.56 eV (77%) too low, the 5 splittings on the surface 0.29 eV (31%) too low and the 3 recombinations 0.28 eV (22%) too high. In rev-vdW-DF2, 29 differences between them of over 0.2 eV (0.87 on average) were 58% off, and 86% had the right sign. So rev-vdW-DF2 missed our pass mark (0.2 eV and 25%, with differences under 50% off and 85% right in sign). RPBE met it. Trends between faces are barely tested. No measured case had a halogen, a precursor or a large ligand, or was on Mo or a silicide.", "Against 9 binding energies of H, O and small molecules on Ru, Rh and Ir, derived from measurements, the mean absolute error was 0.33 eV (29% of the mean size) in rev-vdW-DF2, 0.49 (43%) in r²SCAN+rVV10, 0.33 (29%) in optB88-vdW and 0.29 (25%) in RPBE. In rev-vdW-DF2, all of them were too strong. RPBE's error is mostly that of NH₃ and two alkanes, which it binds too weakly or not at all. In rev-vdW-DF2, 7 differences between them of over 0.2 eV (0.61 on average) were 25% off, and 100% had the right sign. So rev-vdW-DF2 missed our pass mark (0.2 eV and 25%, with differences under 50% off and 85% right in sign). Trends between faces are barely tested. No measured case had a halogen, a precursor or a large ligand, or was on Mo or a compound."], "this_network": {"fragments": 55, "steps": {"with a saddle": 83, "with no saddle on their lowest proposed path": 3, "with an estimated top": 1}, "layers": 11}, "how_steps_are_given": "Each functional's list is the reaction energy and the barrier (electronic, in eV), and log10 of the rate constant per second at 200, 300 and 400 °C. All are for the bare face, and count from reactants that lie apart, so crowding changes them. A rate is the constant times each reactant's coverage, and a landing's is for one site at its dose's pressure. The bonds and the prefactor are rev-vdW-DF2's, and the prefactor goes with the electronic barrier at 300 °C. The lists of fastest steps rank only scissions, chosen transfers and desorption, and not additions or most other reverse steps, which may be faster.", "cycle": {"simulation": "rev-vdW-DF2's at 400 °C", "outcome": "no growth of Co, with solid C favoured", "route": "A closed route for one unit of film, which doesn't run at any useful rate. It's pieced together from the commonest steps in any of that simulation's cycles, with a preference for taking up a co-reactant and for ordinary by-products.", "net": {"reaction": "Co(CH2CHCH2)(CO)3(g) + 1/2 CH3OH(g) → Co(s) + 3/2 CH2CCH2(g) + 3/2 CO2(g) + 1/2 HCHO(g)", "electronic energy, and free energy at 200, 300 and 400 °C with each gas at 1 bar, in eV": {"rev-vdW-DF2": [1.57, 0.14, -0.12, -0.37], "r²SCAN+rVV10": [1.53, 0.11, -0.15, -0.41], "optB88-vdW": [1.6, 0.17, -0.09, -0.34], "RPBE": [1.21, -0.21, -0.47, -0.73]}, "agreement": "The functionals agree on the sign at 300 °C, where they differ by up to 0.38 eV, or 183% of its mean size.", "by_other_methods": {"about": "Enthalpy at 298 K, partly from measurement. The gases and the solid's free atoms are in each method, in Gaussians, with rev-vdW-DF2's vibrations. The atoms condense by their elements' measured enthalpies of sublimation (CRC Handbook, 2000), and a compound forms from its elements in rev-vdW-DF2. It has no spin–orbit coupling, whose lowering of a heavy atom would put deposition further downhill. No rate or simulation uses it. Against the tabulated enthalpies of 12 reductions of gaseous halides and oxides by H₂, the mean absolute error was 0.46 eV (20% of the mean size) in ωB97M-V, 0.55 (23%) in ωB97M(2) and 0.35 (15%) in CCSD(T). So ωB97M-V missed our pass mark (0.5 eV and 15%). On the 26 reactions by which the slabs' methods were checked, the mean absolute error was 0.72 eV (21% of the mean size) in ωB97M-V, 0.85 (25%) in ωB97M(2) and 0.32 (9.4%) in CCSD(T). On the 3 that burn ligands, the mean absolute error was 1.68 eV (2.7% of the mean size) in ωB97M-V, 1.68 (2.7%) in ωB97M(2) and 0.32 (2.1%) in CCSD(T) (on the 1 that gave a value). No scored case had Rh or Ir. The double hybrid ωB97M(2) can break down on Ni and Co complexes: it gives 4.0 eV for Ni(CO)4 → Ni + 4 CO, over twice CCSD(T)'s 1.9. No scored case had Co.", "enthalpy_at_25_°C_eV": {"ωB97M-V": 0.07, "ωB97M(2)": 3.93}}}, "doses": [{"dose": "Co(CH2CHCH2)(CO)3", "sum": "Co(CH2CHCH2)(CO)3(g) + H* → Co(s) + 3/2 CH2CCH2(g) + 3/2 CO2(g)", "steps": [{"step": "Co(CH2CHCH2)(CO)3(g) → Co(CH2CHCH2)(CO)3*", "rev-vdW-DF2": [-2.64, 0.0, 3.8, 3.7, 3.7], "r²SCAN+rVV10": [-2.75, 0.0, 3.8, 3.7, 3.7], "optB88-vdW": [-2.46, 0.0, 3.8, 3.7, 3.7], "RPBE": [-0.22, 0.0, 0.7, 0.2, -0.1]}, {"step": "Co(CH2CHCH2)(CO)3* → Co(CH2CCH2)(CO)3* + H*, with no saddle by assumption", "note": "Many starts of Co(CH2CHCH2)(CO)3* fell apart as they relaxed on the learned potential PET-MAD, so the simulation lets it split and rejoin with no saddle, beside any path that has one. DFT didn't test that.", "reaction_energy_eV": {"rev-vdW-DF2": -0.31, "r²SCAN+rVV10": -0.22, "optB88-vdW": -0.15, "RPBE": 0.38}}, {"step": "Co(CH2CCH2)(CO)3* → Co(CH2CCH2)(CO)2* + CO*", "rev-vdW-DF2": [-0.13, 0.15, 11.8, 12.1, 12.2], "r²SCAN+rVV10": [0.06, 0.27, 10.5, 11.0, 11.3], "optB88-vdW": [-0.14, 0.14, 11.9, 12.1, 12.3], "RPBE": [-0.45, 0.03, 13.0, 13.0, 13.1], "bonds_at_the_saddle": "Co–O 2.70 Å", "log10_prefactor": 13.3}, {"step": "Co(CH2CCH2)(CO)2* → Co(CH2CCH2)(CO)* + CO*", "rev-vdW-DF2": [-0.26, 0.07, 12.2, 12.4, 12.5], "r²SCAN+rVV10": [-0.28, 0.06, 12.4, 12.5, 12.6], "optB88-vdW": [-0.28, 0.02, 12.8, 12.8, 12.9], "RPBE": [-0.43, 0.0, 13.0, 13.1, 13.1], "bonds_at_the_saddle": "Co–O 2.44 Å", "log10_prefactor": 13.0}, {"step": "Co(CH2CCH2)(CO)* → Co(CH2CCH2)* + CO*", "rev-vdW-DF2": [0.33, 0.49, 8.0, 9.0, 9.6], "r²SCAN+rVV10": [0.0, 0.41, 8.9, 9.7, 10.2], "optB88-vdW": [0.33, 0.44, 8.6, 9.4, 10.0], "RPBE": [0.21, 0.33, 9.7, 10.3, 10.8], "bonds_at_the_saddle": "Co–C 2.96 Å", "log10_prefactor": 13.3}, {"step": "Co(CH2CCH2)* → Co* + CH2CCH2*", "rev-vdW-DF2": [0.24, 0.43, 8.1, 9.0, 9.6], "r²SCAN+rVV10": [0.58, 0.69, 5.4, 6.7, 7.7], "optB88-vdW": [0.18, 0.37, 8.8, 9.5, 10.0], "RPBE": [0.12, 0.34, 9.2, 9.8, 10.3], "bonds_at_the_saddle": "Co–C 2.80 Å", "log10_prefactor": 12.8}, {"step": "CO* → C* + O*", "times": "3/2", "rev-vdW-DF2": [0.54, 2.28, -11.9, -7.7, -4.8], "r²SCAN+rVV10": [0.79, 2.39, -13.0, -8.7, -5.6], "optB88-vdW": [0.55, 2.31, -12.1, -7.9, -5.0], "RPBE": [0.97, 2.62, -15.5, -10.7, -7.3], "bonds_at_the_saddle": "C–O 1.80 Å", "log10_prefactor": 12.4}, {"step": "CO* + O* → CO2*", "times": "3/2", "rev-vdW-DF2": [1.2, 1.43, -2.2, 0.5, 2.4], "r²SCAN+rVV10": [1.07, 1.16, 0.7, 2.8, 4.4], "optB88-vdW": [1.15, 1.41, -2.0, 0.6, 2.5], "RPBE": [0.49, 1.3, -0.8, 1.6, 3.3], "bonds_at_the_saddle": "O–C 1.59 Å", "log10_prefactor": 13.0}, {"step": "CO2* → CO2(g)", "times": "3/2", "rev-vdW-DF2": [12.5, 12.6, 12.7], "r²SCAN+rVV10": [0.23, 0.23, 11.7, 12.0, 12.1], "optB88-vdW": [0.21, 0.21, 11.9, 12.1, 12.3], "RPBE": [-0.07, 0.0, 13.0, 13.1, 13.1], "log10_prefactor": 14.0}, {"step": "C* + H* → CH*", "times": "1/2", "rev-vdW-DF2": [-0.28, 0.75, 5.6, 7.0, 8.0], "r²SCAN+rVV10": [-0.4, 0.82, 4.9, 6.4, 7.5], "optB88-vdW": [-0.33, 0.76, 5.5, 7.0, 8.0], "RPBE": [-0.44, 0.75, 5.6, 7.0, 8.0], "bonds_at_the_saddle": "C–H 1.66 Å", "log10_prefactor": 13.7}, {"step": "2 C* → C2*", "times": "1/2", "rev-vdW-DF2": [-0.29, 1.16, 1.1, 3.2, 4.8], "r²SCAN+rVV10": [-1.29, 0.87, 4.3, 5.9, 7.0], "optB88-vdW": [-0.31, 1.18, 0.9, 3.1, 4.6], "RPBE": [-0.58, 1.06, 2.2, 4.2, 5.5], "bonds_at_the_saddle": "C–C 1.90 Å", "log10_prefactor": 13.5}, {"step": "C2* + H* → CHC*", "times": "1/2", "rev-vdW-DF2": [-0.48, 0.74, 5.9, 7.3, 8.3], "r²SCAN+rVV10": [-0.34, 0.94, 3.8, 5.6, 6.8], "optB88-vdW": [-0.49, 0.76, 5.7, 7.1, 8.1], "RPBE": [-0.53, 0.78, 5.5, 7.0, 8.0], "bonds_at_the_saddle": "C–H 1.69 Å", "log10_prefactor": 13.9}, {"step": "CHC* + H* → CH2C*", "times": "1/2", "rev-vdW-DF2": [0.21, 0.86, 4.0, 5.7, 6.8], "r²SCAN+rVV10": [0.42, 0.95, 3.1, 4.8, 6.1], "optB88-vdW": [0.1, 0.89, 3.8, 5.5, 6.6], "RPBE": [0.03, 0.87, 3.9, 5.6, 6.7], "bonds_at_the_saddle": "C–H 1.37 Å", "log10_prefactor": 13.2}, {"step": "CH2C* + CH* → CH2CCH*", "times": "1/2", "rev-vdW-DF2": [-0.31, 0.73, 5.1, 6.5, 7.5], "r²SCAN+rVV10": [-0.77, 0.57, 6.8, 7.9, 8.6], "optB88-vdW": [-0.26, 0.77, 4.7, 6.1, 7.2], "RPBE": [-0.36, 0.73, 5.2, 6.5, 7.5], "bonds_at_the_saddle": "C–C 1.85 Å", "log10_prefactor": 12.9}, {"step": "CH2CCH* + H* → CH2CCH2*", "times": "1/2", "rev-vdW-DF2": [0.73, 0.97, 2.3, 4.2, 5.5], "r²SCAN+rVV10": [0.8, 0.99, 2.1, 4.0, 5.3], "optB88-vdW": [0.64, 0.97, 2.3, 4.2, 5.5], "RPBE": [0.64, 0.93, 2.7, 4.5, 5.8], "bonds_at_the_saddle": "C–H 1.21 Å", "log10_prefactor": 12.7}, {"step": "CH2CCH2* → CH2CCH2(g)", "times": "3/2", "rev-vdW-DF2": [1.8, 1.8, -1.7, 1.6, 3.9], "r²SCAN+rVV10": [1.82, 1.82, -1.9, 1.4, 3.8], "optB88-vdW": [1.66, 1.66, -0.2, 2.8, 4.9], "RPBE": [0.64, 0.64, 10.8, 11.9, 12.6], "log10_prefactor": 17.5}, {"step": "Co* → Co(s)", "reaction_energy_eV": {"rev-vdW-DF2": -1.03, "r²SCAN+rVV10": -0.95, "optB88-vdW": -0.98, "RPBE": -0.94}}]}, {"dose": "CH3OH", "sum": "1/2 CH3OH(g) → 1/2 HCHO(g) + H*", "steps": [{"step": "CH3OH(g) → CH3OH*", "times": "1/2", "rev-vdW-DF2": [-0.57, 0.0, 5.2, 5.1, 5.1], "r²SCAN+rVV10": [-0.7, 0.0, 5.2, 5.1, 5.1], "optB88-vdW": [-0.61, 0.0, 5.2, 5.1, 5.1], "RPBE": [0.0, 0.0, 1.6, 1.8, 2.0]}, {"step": "CH3OH* → CH3O* + H*", "times": "1/2", "rev-vdW-DF2": [-0.81, 0.79, 6.4, 7.6, 8.4], "r²SCAN+rVV10": [-1.05, 0.79, 6.4, 7.6, 8.4], "optB88-vdW": [-0.78, 0.85, 5.9, 7.1, 8.0], "RPBE": [-0.53, 0.97, 4.6, 6.1, 7.1], "bonds_at_the_saddle": "O–H 1.30 Å", "log10_prefactor": 14.6}, {"step": "CH3O* → HCHO* + H*", "times": "1/2", "rev-vdW-DF2": [0.34, 0.9, 4.8, 6.2, 7.2], "r²SCAN+rVV10": [0.46, 0.94, 4.4, 5.9, 6.9], "optB88-vdW": [0.48, 1.0, 3.7, 5.3, 6.5], "RPBE": [0.56, 1.06, 3.1, 4.8, 6.0], "bonds_at_the_saddle": "C–H 1.54 Å", "log10_prefactor": 14.1}, {"step": "HCHO* → HCHO(g)", "times": "1/2", "rev-vdW-DF2": [1.11, 1.11, 5.7, 7.7, 9.0], "r²SCAN+rVV10": [1.34, 1.34, 3.2, 5.6, 7.3], "optB88-vdW": [1.03, 1.03, 6.6, 8.4, 9.6], "RPBE": [0.25, 0.25, 13.0, 13.1, 13.1], "log10_prefactor": 17.4}]}]}, "competing_reactions": {"fastest_steps_of_each_reactant_and_ligand": {"Co(CH2CHCH2)(CO)3*": [{"step": "Co(CH2CHCH2)(CO)3* → Co(CH2CCH2)(CO)3* + H*, with no saddle by assumption", "values": "as above"}, {"step": "Co(CH2CHCH2)(CO)3* → Co(CO)3* + CH2CHCH2*", "rev-vdW-DF2": [-0.56, 0.27, 10.9, 11.4, 11.7], "r²SCAN+rVV10": [-0.93, 0.14, 12.3, 12.5, 12.6], "optB88-vdW": [-0.45, 0.27, 11.0, 11.4, 11.7], "RPBE": [-0.43, 0.2, 11.7, 12.0, 12.2], "bonds_at_the_saddle": "Co–C 2.49 Å", "log10_prefactor": 13.7}, {"step": "Co(CH2CHCH2)(CO)3* → Co(CH2CHCH2)(CO)2* + CO*", "rev-vdW-DF2": [-0.52, 10.9, 11.2, 11.4], "r²SCAN+rVV10": [-0.36, 0.26, 9.8, 10.3, 10.6], "optB88-vdW": [-0.48, 0.13, 11.1, 11.4, 11.6], "RPBE": [-0.55, 0.13, 11.1, 11.3, 11.5], "bonds_at_the_saddle": "Co–O 2.21 Å", "log10_prefactor": 12.5}, {"step": "Co(CH2CHCH2)(CO)3* → Co(CH2CHCH2)(CO)3(g)", "rev-vdW-DF2": [2.64, 2.64, -9.7, -4.7, -1.2], "r²SCAN+rVV10": [2.75, 2.75, -10.8, -5.7, -2.0], "optB88-vdW": [2.46, 2.46, -7.7, -3.1, 0.1], "RPBE": [0.22, 0.22, 13.0, 13.1, 13.1], "log10_prefactor": 18.5}], "CH3OH*": [{"step": "CH3OH* → CH3OH(g)", "rev-vdW-DF2": [0.57, 0.57, 10.5, 11.3, 11.9], "r²SCAN+rVV10": [0.7, 0.7, 9.1, 10.2, 10.9], "optB88-vdW": [0.61, 0.61, 10.0, 11.0, 11.6], "RPBE": [0.0, 0.0, 13.0, 13.1, 13.1], "log10_prefactor": 16.4}, {"step": "CH3OH* → CH3O* + H*", "values": "as above"}, {"step": "CH3OH* → CH2OH* + H*", "rev-vdW-DF2": [0.03, 0.86, 4.4, 5.7, 6.7], "r²SCAN+rVV10": [-0.05, 0.94, 3.6, 5.0, 6.1], "optB88-vdW": [0.97, 3.3, 4.8, 5.9], "RPBE": [0.41, 1.14, 1.5, 3.3, 4.6], "bonds_at_the_saddle": "C–H 1.52 Å", "log10_prefactor": 13.3}], "CH2CHCH2*": [{"step": "CH2CHCH2* → CH2CHCH* + H*", "rev-vdW-DF2": [0.0, 0.5, 9.0, 9.7, 10.2], "r²SCAN+rVV10": [0.09, 0.7, 6.8, 7.9, 8.7], "optB88-vdW": [0.04, 0.55, 8.4, 9.2, 9.8], "RPBE": [0.08, 0.61, 7.8, 8.7, 9.4], "bonds_at_the_saddle": "C–H 1.69 Å", "log10_prefactor": 14.1}], "CO*": [{"step": "CO* → CO(g)", "rev-vdW-DF2": [1.79, 1.79, -2.8, 0.4, 2.6], "r²SCAN+rVV10": [1.69, 1.69, -1.8, 1.2, 3.3], "optB88-vdW": [1.71, 1.71, -2.0, 1.0, 3.2], "RPBE": [1.22, 1.22, 3.2, 5.3, 6.8], "log10_prefactor": 16.1}, {"step": "CO* → C* + O*", "values": "as above"}]}, "the_precursor_alone": {"about": "One dose and purge of the precursor on the clean face at 400 °C, in rev-vdW-DF2's simulation.", "gases_given_off_less_taken_up_per_nm2": {"CO(g)": 33, "H2(g)": 15, "Co(CH2CHCH2)(CO)3(g)": -11, "CH2CCH2(g)": 6.3, "C2H2(g)": 0.0054}, "left_on_each_nm2": {"C*": 14}, "one_of_its_routes": "Co(CH2CHCH2)(CO)3(g) → Co(s) + CH2CCH2(g) + 3 CO(g) + 1/2 H2(g)", "steps": [{"step": "Co(CH2CHCH2)(CO)3(g) → Co(CH2CHCH2)(CO)3*", "values": "as above"}, {"step": "Co(CH2CHCH2)(CO)3* → Co(CH2CCH2)(CO)3* + H*, with no saddle by assumption", "values": "as above"}, {"step": "Co(CH2CCH2)(CO)3* → Co(CH2CCH2)(CO)2* + CO*", "values": "as above"}, {"step": "Co(CH2CCH2)(CO)2* → Co(CH2CCH2)(CO)* + CO*", "values": "as above"}, {"step": "Co(CH2CCH2)(CO)* → Co(CH2CCH2)* + CO*", "values": "as above"}, {"step": "Co(CH2CCH2)* → Co* + CH2CCH2*", "values": "as above"}, {"step": "CH2CCH2* → CH2CCH2(g)", "values": "as above"}, {"step": "CO* → CO(g)", "times": "3", "values": "as above"}, {"step": "2 H* → H2*, with no saddle by assumption", "times": "1/2", "note": "Many starts of H2* fell apart as they relaxed on the learned potential PET-MAD, so the simulation lets it split and rejoin with no saddle, beside any path that has one. DFT didn't test that.", "reaction_energy_eV": {"rev-vdW-DF2": 0.81, "r²SCAN+rVV10": 0.94, "optB88-vdW": 0.78, "RPBE": 0.78}}, {"step": "H2* → H2(g)", "times": "1/2", "rev-vdW-DF2": [0.29, 0.29, 11.6, 12.0, 12.3], "r²SCAN+rVV10": [0.34, 0.34, 11.0, 11.6, 11.9], "optB88-vdW": [0.22, 0.22, 12.4, 12.7, 12.9], "RPBE": [0.02, 0.02, 13.0, 13.1, 13.1], "log10_prefactor": 14.6}, {"step": "Co* → Co(s)", "values": "as above"}]}, "by_thermodynamics": {"about": "Each reactant's most favourable overall reaction by itself or with the film, whatever its rate, among the calculated solids and this network's gases, by rev-vdW-DF2's free energy at 300 °C.", "Co(CH2CHCH2)(CO)3": {"reaction": "Co(CH2CHCH2)(CO)3(g) → Co(s) + 13/4 C(s) + 3/2 CO2(g) + 5/4 CH4(g)", "electronic energy, and free energy at 200, 300 and 400 °C with each gas at 1 bar, in eV": {"rev-vdW-DF2": [-2.87, -3.62, -3.77, -3.91], "r²SCAN+rVV10": [-3.17, -3.92, -4.06, -4.2], "optB88-vdW": [-2.8, -3.55, -3.69, -3.83], "RPBE": [-2.43, -3.18, -3.33, -3.47]}, "agreement": "The functionals agree on the sign at 300 °C, where they differ by up to 0.73 eV, or 20% of its mean size."}, "CH3OH": {"reaction": "CH3OH(g) → 1/4 CO2(g) + 3/4 CH4(g) + 1/2 H2O(g)", "electronic energy, and free energy at 200, 300 and 400 °C with each gas at 1 bar, in eV": {"rev-vdW-DF2": [-0.68, -0.99, -1.04, -1.09], "r²SCAN+rVV10": [-0.7, -1.01, -1.06, -1.11], "optB88-vdW": [-0.68, -0.99, -1.04, -1.1], "RPBE": [-0.78, -1.09, -1.15, -1.2]}, "agreement": "The functionals agree on the sign at 300 °C, where they differ by up to 0.11 eV, or 10% of its mean size."}}, "decomposition_in_the_gas": {"method": "Single points in Gaussian bases in our DFT code, on PBE0-D3(BJ) structures, for the single steps that a search with the learned potential OrbMol-v2 found likeliest. Saddles have transition-state theory's rates, and bonds that break without one a ceiling, from rejoining at every collision. The rates are for 10 Pa of the vapour in 100 Pa of N2, and are forward ones alone, so less is lost where the products rejoin. Surfaces, chains and routes of several steps aren't counted, and can be far faster. Against 5 measured rates of silanes' and aluminium alkyls' eliminations at high pressure, the rates were off by a mean factor of 18.1 in ωB97M-V, 19.8 in PBE0-D3(BJ) and 86.0 in r²SCAN-D4. As free-energy barriers, in ωB97M-V, 8 differences between them of over 0.2 eV (0.68 on average) were 29% off, and 100% had the right sign. So ωB97M-V missed our pass mark (tenfold, with differences under 50% off and 85% right in sign). No transition metal's rate was checked, nor the slowing at low pressure. These rates aren't in the simulation.", "Co(CH2CHCH2)(CO)3": {"fastest_at_400_°C": "Co(CH2CHCH2)(CO)3 → Co(CH2CHCH2)(CO)2 + CO", "log10 of a ceiling on the calculated channels' forward rate per second at 200, 300 and 400 °C": {"ωB97M-V": [5.6, 6.3, 6.6], "PBE0-D3(BJ)": [4.8, 5.8, 6.3], "r²SCAN-D4": [3.1, 4.9, 5.8], "ωB97M(2)": [0.8, 3.6, 5.1], "CCSD(T)": [4.6, 5.7, 6.3]}}, "CH3OH": {"fastest_at_400_°C": "CH3OH → CH3 + OH", "log10 of a ceiling on the calculated channels' forward rate per second at 200, 300 and 400 °C": {"ωB97M-V": [-27.2, -20.1, -15.0], "PBE0-D3(BJ)": [-26.3, -19.3, -14.4], "r²SCAN-D4": [-24.5, -17.9, -13.2], "ωB97M(2)": [-27.5, -20.3, -15.2], "CCSD(T)": [-26.8, -19.7, -14.8]}}}}, "simulated_growth": {"about": "Simulated every 25 °C. Growth is the metal's atoms a nm² in the last cycle, and counts from 0.15. It's unlimited, as in chemical vapour deposition, if it's over 30 or if a dose of the precursor by itself still deposits over a quarter as much after 200 to 1,900 s of it, on the shared steps, which lack any traps or routes that this cycle's add. That deposit may then still be changing, by tenfold or more. What one reactant deposits otherwise is named at about that share, and etching is a net loss of the metal. Such rates assume an endless supply of gas. Self-limited growth needn't be saturated, since the cycle may clear the residues that stop a reactant by itself. A window is where growth is self-limited, the metal's share of the deposit is within 9 at.% of the film's, the precursor doesn't go on depositing with its residues, and no foreign solid is named. One is named only if it's favoured at the end of every dose (in unlimited growth, of the precursor's), among the elements and the incomplete set of compounds, nearly all binary, that were calculated. The face also has to hold over one atom a nm² of each of its foreign elements, even if only in whole ligands, so a solid may be favoured within a window too. Of several, the one that gains most for each of its atoms is named, though another may be more stable. All four functionals put every checked deposition from a halide, a carbonyl or RuO4 too far uphill, by about half of its enthalpy's mean size, so a lack of growth, or etching, may be false even where they agree.", "doubt": "With no Hubbard U, rev-vdW-DF2 forms CoO from its elements with a static energy of -1.58 eV, 32% less in size than r²SCAN+rVV10's -2.33, so it may miss an oxide. The precursor's carbon has no sink in the model's main runs, so any that stays shuts the face, and limits the growth by assumption. A lack of deposition by the precursor alone, or a window's upper end, is therefore no sign that it's stable. In the other limit, if its carbon can also become graphite with no barrier, which may be too easy, the precursor alone first goes on depositing at 100 °C in rev-vdW-DF2. Only bare C atoms and chains become graphite, so any other fragments can jam the face, and delay that by over 100 K. Near or below the simulated amounts of C*, DFT's layers rebuild the face or react, so their saturation is unsure, and a real face may go on reacting.", "rev-vdW-DF2": {"outcomes": {"50 to 650 °C": "no growth of Co, with solid C favoured"}, "°C": [100, 150, 200, 250, 300, 350, 400], "Co in a cycle": [0, 0, 0, 0, 0, 0, 0], "Co from the precursor alone, with no sink for its carbon": [0, 0, 0, 0, 0, 0, 0], "Co from the precursor alone, if its residues can form solids, and its carbon graphite, with no barrier": [0.38, 13, 200, 3300, 31000, 150000, 150000], "C left in broken ligands by its first dose": [7.3, 14, 14, 14, 14, 14, 14], "at_400_°C_where_the_cycles_give_no_growth": {"left_on_each_nm2": {"C*": 14}, "most_limiting_step": "C2H2* → C2H2(g), in the dose and purge of CH3OH. Its barrier on the bare face is 2.94 eV. Made ten times faster both ways, it raises the growth a few cycles later from 0.0004 to 0.0034, the most of 28 tried that pile up no residue. Over the last 20 of 200 more cycles the mean growth is 0.0044 with that haste, and 0.0004 without."}}, "r²SCAN+rVV10": {"outcomes": {"50 to 175 °C": "no growth of Co, with solid C favoured", "200 °C": "unlimited growth, with solid C favoured", "225 to 650 °C": "unlimited growth, with solid C favoured; the precursor by itself deposits more if its residues can form Co3C (which is unstable to its elements at 300 °C, and so stands for an impure film)"}, "°C": [100, 150, 200, 250, 300, 350, 400], "Co in a cycle": [0, 0.035, 0.17, 0.7, 6.3, 14, 17], "Co from the precursor alone, with no sink for its carbon": [0, 0.021, 0.24, 2.0, 8.5, 14, 17], "the same if its residues can form solids": [0, 0.022, 0.29, 2.8, 12, 23, 30], "Co from the precursor alone, if its residues can form solids, and its carbon graphite, with no barrier": [0, 0.32, 8.5, 110, 1400, 13000, 80000], "C left in broken ligands by its first dose": [6.7, 10, 9.7, 9.7, 10, 10, 10], "at_175_°C_where_the_cycles_give_no_growth": {"left_on_each_nm2": {"C2H2*": 2.5, "CHC*": 1.6, "C*": 0.75, "C2*": 0.48}, "most_limiting_step": "C2H2* → C2H2(g), in the dose and purge of Co(CH2CHCH2)(CO)3. Its barrier on the bare face is 3.12 eV. Made ten times faster both ways, it raises the growth a few cycles later from 0.079 to 0.33, the most of 9 tried that pile up no residue. Over the last 20 of 200 more cycles the mean growth is 0.34 with that haste, and 0.078 without."}}, "optB88-vdW": {"outcomes": {"50 to 575 °C": "no growth of Co, with solid C favoured", "600 to 650 °C": "self-limited growth, with solid C favoured"}, "°C": [100, 150, 200, 250, 300, 350, 400], "Co in a cycle": [0, 0, 0, 0, 0, 0, 0], "Co from the precursor alone, with no sink for its carbon": [0, 0, 0, 0, 0, 0, 0], "Co from the precursor alone, if its residues can form solids, and its carbon graphite, with no barrier": [0.075, 11, 78, 1800, 26000, 160000, 150000], "still_changing_in_the_last_cycle": "50 °C", "C left in broken ligands by its first dose": [8.7, 15, 14, 14, 14, 14, 14], "at_400_°C_where_the_cycles_give_no_growth": {"left_on_each_nm2": {"C*": 14}, "most_limiting_step": "C2H2* → C2H2(g), in the dose and purge of Co(CH2CHCH2)(CO)3. Its barrier on the bare face is 2.76 eV. Made ten times faster both ways, it raises the growth a few cycles later from 0.0046 to 0.48, the most of 23 tried that pile up no residue. Over the last 20 of 200 more cycles the mean growth is 0.48 with that haste, and 0.0046 without."}}, "RPBE": {"outcomes": {"50 to 650 °C": "no growth of Co, with solid C favoured"}, "°C": [100, 150, 200, 250, 300, 350, 400], "Co in a cycle": [0.0054, 0.0064, 0.008, 0.01, 0.014, 0.019, 0.027], "Co from the precursor alone, with no sink for its carbon": [0.0054, 0.0064, 0.0079, 0.011, 0.014, 0.019, 0.027], "Co from the precursor alone, if its residues can form solids, and its carbon graphite, with no barrier": [0.0078, 0.72, 5.1, 5.6, 4.4, 3.6, 3.1], "C left in broken ligands by its first dose": [3.1, 3.5, 3.3, 3.3, 3.3, 3.2, 3.1], "at_400_°C_where_the_cycles_give_no_growth": {"left_on_each_nm2": {"C*": 4.3, "C2*": 2.5}, "most_limiting_step": "Co(CH2CHCH2)(CO)3* → Co(CO)3* + CH2CHCH2*, in the dose and purge of Co(CH2CHCH2)(CO)3. Its barrier on the bare face is 0.20 eV. Made ten times faster both ways, it raises the growth a few cycles later from 0.027 to 0.12, the most of 17 tried that pile up no residue. Over the last 20 of 200 more cycles the mean growth is 0.12 with that haste, and 0.027 without."}}, "rev-vdW-DF2, if every adsorbate crowds every other": {"50 to 450 °C": "no growth of Co, with solid C favoured", "475 to 500 °C": "no growth of Co, with solid C favoured; the precursor by itself deposits more if its residues can form Co3C (which is unstable to its elements at 300 °C, and so stands for an impure film)", "525 to 650 °C": "unlimited growth, with solid C favoured; the precursor by itself deposits more if its residues can form Co3C (which is unstable to its elements at 300 °C, and so stands for an impure film)"}}, "one_simulated_cycle": {"about": "Cycle 22 of rev-vdW-DF2's simulation at 400 °C, on each nm². Only the largest amounts are given.", "doses": [{"dose": "Co(CH2CHCH2)(CO)3", "gases_given_off_less_taken_up": {}, "left_after_its_purge": {"C*": 14}}, {"dose": "CH3OH", "gases_given_off_less_taken_up": {}, "left_after_its_purge": {"C*": 14}}]}, "simulated_window_up_to_400_°C": {"rev-vdW-DF2": "none", "r²SCAN+rVV10": "none", "optB88-vdW": "none", "RPBE": "none", "agreement": "No functional has one.", "rev-vdW-DF2, if every adsorbate crowds every other": "none"}}